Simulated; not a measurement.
{"what": "The passage of one Pb atom through monolayer 1T-PtSe₂ with two Se vacancies, one in each face and as close as they can be.", "series": ["Metals through monolayer 1T-PtSe₂ with two Se vacancies, one in each face and as close as they can be (the metal changes)", "Pb through openings in monolayer 1T-PtSe₂ (the opening changes)", "Pb through sheets with two chalcogen vacancies, one in each face and as close as they can be (the sheet changes)"], "method": "Plane-wave PAW DFT in our DFT code, with a smooth cutoff about 570 eV, Gaussian smearing of 0.01 eV, a dipole correction and a search for lower electronic states at each minimum and top. Structures, and every value that names no other method, are from r²SCAN+rVV10 on Γ alone, at its own lattice constant. The values of HSE06+rVV10, rev-vdW-DF2, RPBE are single points at those structures, and not their own minima or saddles. HSE06's rVV10 has our DFT code's own fitted damping. RPBE has no dispersion. Each value under energies includes the change that r²SCAN+rVV10 gave on a Γ-centred 3×3 k-mesh. The periodic cell is neutral, with one guest, and the sheet free-standing, with no substrate, metal film or field. Energies are static, with no zero-point or thermal terms, and with collinear spin and no spin–orbit coupling.", "search": "The learned potential PET-MAD-S 1.6 proposed the structures: it dropped the atom on up to ten spots of each face (or of one, where they're alike) and put it at 16 random places in the sheet, all within 3.4 Å of the defect's middle, and relaxed 15 ways through, of which 2 had their minima relaxed in DFT. The minima and tops given here were then relaxed in r²SCAN+rVV10, with every atom free and the cell fixed, the tops by a climbing elastic band. The atom was also dropped into the widest channel in r²SCAN+rVV10 itself. The path is the lowest over all those hops, which may be joined through copies by symmetry. Hops that looked far lower than the highest weren't climbed. No path was tried on which the atom stays behind in place of one of the sheet's, so a lower route may exist.", "lab_check": "The barriers are unchecked, as we found no measured one for a metal's passage through a known opening. Against related measurements, mostly on supported sheets or bulk crystals, r²SCAN+rVV10 missed two of our marks. Taking a top under the free atom's energy plus 0.3 eV as passable, it gave 4 of 5 reported outcomes (3 of them inferred with DFT's help), but not the only one that was blocked, Au at bilayer silica. For K on graphene it gave a binding 46% (0.46 eV) stronger, and a height just over 7% lower, than those on graphite, against marks of 25% and 7%. It met our marks on 6 bond lengths in graphene's holes (1.2% off on average; 4 are EXAFS fits of N-doped carbon powders) and on adatoms' sites and magnetism (5 of 6 right, but not Co's site).", "known_errors": "The search can miss a lower path or minimum. A second one, with other random starts and twice the effort, moved 5 of 58 random cases' barriers by over 0.1 eV: one down by 0.4 eV (53%), and four up by 8 to 14%. Another learned potential led DFT to a barrier over 0.1 eV lower in 2 of 27 (by 4 to 5%), and to such a deeper minimum in 1 of 28 (by 7% of its binding). Cells about twice as large moved 10 barriers by 0.05 eV on average (1.5% of their mean, but 45% of the smallest), and their binding energies by up to 7%, though the cases that depend most on the k-mesh weren't among them. In 4 cases VASP, on the same structures, differed by up to 0.02 eV in the barrier (at most 8%) and up to 0.13 eV in the binding energy (29% of that one).", "definitions": "A minimum counts if the guest has pulled none of the sheet's atoms from its place and lies within 4.2 Å of the defect's axis, or else only where no other was found. A landing is the lowest such one that an atom dropped from that side relaxed into, which can lie within the sheet, or at which the proposed paths stopped at over 1.8 Å from the middle on that side, if the way from there has the same top. A barrier is the path's top over that landing, so it leaves out the energy to get away again afterwards. The binding energy is the free atom's and the empty sheet's, less that of the deepest minimum that counts, which needn't lie on the path. A height is over the sheet's middle plane, as that lies about the atom. The solid metal is fcc Pb.", "doubts": ["Some of these results are doubtful; see the notes after them."], "empty_sheet": {"cell": "Pt16Se30", "unstrained_lattice_constant_A": 3.684, "faces_are_alike": true, "widest_straight_channel_radius_to_the_nuclei_A": 2.01, "cell_moment_muB": {"r²SCAN+rVV10": 0.0, "HSE06+rVV10": 0.0, "rev-vdW-DF2": 0.0, "RPBE": 0.0}, "highest_filled_and_lowest_empty_level_from_the_upper_vacuum_eV": {"r²SCAN+rVV10": [-5.62, -4.86], "HSE06+rVV10": [-5.77, -4.76]}, "about": "This is the lowest form that was found from starts near the plain cut. One whose atoms have hopped to other sites could be lower.", "largest_move_as_the_opening_relaxed_A": 0.13}, "free_atom_moment_muB": {"r²SCAN+rVV10": 2.0, "HSE06+rVV10": 2.0, "rev-vdW-DF2": 2.0, "RPBE": 2.0}, "outcome": "In r²SCAN+rVV10 the opening holds the atom 2.6 eV more tightly than the perfect sheet does, so getting away costs more than passing.", "energies": {"barrier_from_above_eV": {"r²SCAN+rVV10": 1.31, "HSE06+rVV10": 1.28, "rev-vdW-DF2": 1.34, "RPBE": 1.44}, "binding_energy_eV": {"r²SCAN+rVV10": 4.17, "HSE06+rVV10": 4.32, "rev-vdW-DF2": 4.0, "RPBE": 3.12}, "top_over_the_free_atom_eV": {"r²SCAN+rVV10": -2.86, "HSE06+rVV10": -3.03, "rev-vdW-DF2": -2.65, "RPBE": -1.68}, "deepest_minimum_over_the_solid_metal_eV": {"r²SCAN+rVV10": -1.07}, "top_over_the_solid_metal_eV": {"r²SCAN+rVV10": 0.24}, "deepest_minimum_over_an_adatom_on_the_perfect_sheet_eV": {"r²SCAN+rVV10": -2.63, "HSE06+rVV10": -2.77, "rev-vdW-DF2": -2.34, "RPBE": -2.12}, "top_over_an_adatom_on_the_perfect_sheet_eV": {"r²SCAN+rVV10": -1.32, "HSE06+rVV10": -1.48, "rev-vdW-DF2": -1.0, "RPBE": -0.68}}, "agreement": {"barrier_from_above": "The 4 functionals span 0.16 eV (12% of r²SCAN+rVV10's value), and agree on the sign.", "binding_energy": "The 4 functionals span 1.20 eV (29% of r²SCAN+rVV10's value), and agree on the sign.", "top_over_the_free_atom": "The 4 functionals span 1.35 eV (47% of r²SCAN+rVV10's value), and agree on the sign."}, "rates": {"about": "log₁₀ of the passages a second of an atom at the upper landing, by Arrhenius's law with an assumed, and not calculated, attempt frequency of 10¹³ per second. It leaves out getting away on the far side, and the atom's leaving by easier ways.", "at_100_C": {"r²SCAN+rVV10": -4.7, "HSE06+rVV10": -4.3, "rev-vdW-DF2": -5.1, "RPBE": -6.4, "spread_in_decades": 2.2}, "at_400_C": {"r²SCAN+rVV10": 3.2, "HSE06+rVV10": 3.4, "rev-vdW-DF2": 3.0, "RPBE": 2.2, "spread_in_decades": 1.2}}, "landing_from_above": {"height_A": 1.98, "nearest_neighbours_A": {"Pt": [2.77, 2.77]}, "guest_hirshfeld_moment_muB": 0.0, "guest_bader_charge_e": 0.7, "largest_move_of_a_sheet_atom_A": 0.19, "cell_moment_muB": {"r²SCAN+rVV10": 0.0, "HSE06+rVV10": 0.0, "rev-vdW-DF2": 0.0, "RPBE": 0.0}, "highest_filled_and_lowest_empty_level_from_the_upper_vacuum_eV": {"r²SCAN+rVV10": [-5.27, -4.78], "HSE06+rVV10": [-5.51, -4.74]}}, "top_of_the_path": {"height_A": -1.16, "nearest_neighbours_A": {"Pt": [2.6, 2.64, 2.77]}, "guest_hirshfeld_moment_muB": 0.02, "guest_bader_charge_e": 0.77, "sheet_bonds_opened": ["Pt–Se from 2.47 to 3.89 Å"], "largest_move_of_a_sheet_atom_A": 1.45, "cell_moment_muB": {"r²SCAN+rVV10": 0.0, "HSE06+rVV10": 2.0, "rev-vdW-DF2": 0.0, "RPBE": 0.0}, "highest_filled_and_lowest_empty_level_from_the_upper_vacuum_eV": {"r²SCAN+rVV10": [-5.33, -5.22], "HSE06+rVV10": [-5.52, -5.17]}, "energy_of_bending_the_sheet_alone_eV": 2.28}, "path": {"about": "From above to below, in r²SCAN+rVV10, without the finer mesh. Energies count from the landing from above, and the images' include the smearing's entropy.", "steps": [{"minimum_eV": 0.0, "height_A": 1.98, "nearest_neighbours_A": {"Pt": [2.77, 2.77]}}, {"hop": "climbed", "top_eV": 1.43, "images_height_A": [1.98, 1.73, 1.3, 0.7, -0.32, -1.16, -1.62, -1.8, -1.98], "images_eV": [0.0, 0.57, 1.27, 1.17, 1.29, 1.44, 1.33, 0.33, 0.0], "images_cell_moment_muB": [0, 0, 0, 0, 0, 0, 0, 0, 0], "its_dips_relaxed": [{"minimum_eV": 1.11, "height_A": 0.69, "nearest_neighbours_A": {"Pt": [2.64, 2.69], "Se": [2.77]}}]}, {"minimum_eV": 0.0, "height_A": -1.98, "nearest_neighbours_A": {"Pt": [2.77, 2.77]}}], "crosses_this_far_from_the_axis_A": 0.8}, "structures": {"about": "Cartesian positions in Å, from r²SCAN+rVV10, of the guest and of 24 of the sheet's atoms about its way.", "cell": [[14.737, 0.0, 0.0], [-7.368, 12.763, 0.0], [0.0, 0.0, 17.0]], "empty": ["Pt -0.85 1.48 0.00", "Pt -2.74 4.75 0.00", "Se -0.89 3.64 1.27", "Se -2.71 2.59 -1.27", "Pt 2.74 -4.75 0.00", "Pt 0.85 -1.48 0.00", "Se 2.71 -2.59 1.27", "Se 0.89 -3.64 -1.27", "Pt 2.72 1.57 -0.09", "Se 4.52 0.53 1.29", "Se 2.66 -0.51 -1.37", "Pt 0.90 4.73 -0.05", "Se 2.72 3.66 1.29", "Se 0.89 2.56 -1.37", "Pt 4.55 -1.58 -0.05", "Se -4.64 -2.68 1.32", "Pt -4.55 1.58 0.05", "Se -2.66 0.51 1.37", "Se -4.52 -0.53 -1.29", "Se -4.58 3.72 1.37", "Pt -0.90 -4.73 0.05", "Pt -2.72 -1.57 0.09", "Se -0.89 -2.56 1.37", "Se -2.72 -3.66 -1.29"], "landing_from_above": ["Pb 0.80 0.46 2.01", "Pt -0.87 1.62 0.13", "Pt -2.76 4.75 -0.04", "Se -0.91 3.80 1.33", "Se -2.82 2.62 -1.38", "Pt 2.74 -4.76 -0.04", "Pt 0.97 -1.56 0.13", "Se 2.84 -2.69 1.33", "Se 0.86 -3.75 -1.38", "Pt 2.70 1.56 -0.08", "Se 4.53 0.51 1.31", "Se 2.68 -0.57 -1.32", "Pt 0.91 4.78 -0.04", "Se 2.70 3.67 1.31", "Se 0.85 2.61 -1.32", "Pt 4.60 -1.60 -0.04", "Se -4.63 -2.68 1.33", "Pt -4.58 1.59 0.03", "Se -2.71 0.54 1.38", "Se -4.52 -0.53 -1.29", "Se -4.59 3.73 1.32", "Pt -0.92 -4.76 0.03", "Pt -2.71 -1.57 0.10", "Se -0.89 -2.62 1.38", "Se -2.71 -3.65 -1.29"], "top_of_the_path": ["Pb -0.85 -0.30 -1.30", "Pt -0.82 2.30 -1.19", "Pt -2.82 4.78 -0.04", "Se -0.93 3.46 0.96", "Se -3.15 2.75 -1.49", "Pt 2.75 -4.76 0.10", "Pt 1.05 -1.61 -0.01", "Se 2.84 -2.67 1.49", "Se 0.92 -3.79 -1.29", "Pt 2.86 1.54 -0.11", "Se 4.54 0.51 1.40", "Se 2.85 -0.60 -1.30", "Pt 0.95 4.72 -0.19", "Se 2.70 3.64 1.25", "Se 1.44 2.76 -1.75", "Pt 4.64 -1.63 0.11", "Se -4.66 -2.74 1.45", "Pt -4.66 1.58 0.10", "Se -2.97 0.42 1.46", "Se -4.67 -0.53 -1.25", "Se -4.61 3.74 1.38", "Pt -0.92 -4.74 0.07", "Pt -2.86 -1.60 0.08", "Se -0.88 -2.55 1.32", "Se -2.76 -3.70 -1.27"]}, "notes_on_the_results": {"doubts": ["The finer k-mesh moved r²SCAN+rVV10's binding energy from 3.87 to 4.17 eV, so it probably depends on the cell's size too."]}, "run_times": ["relaxation with r²SCAN+rVV10 in our DFT code (3 atoms): 9 s on 8 vCPUs (AMD EPYC).", "starting structures, relaxed by the learned potential PET-MAD-S 1.6 (46 atoms): 24 s on 4 vCPUs (AMD EPYC).", "r²SCAN+rVV10 relaxations in our DFT code, with searches for lower electronic states, 23 runs (46 to 47 atoms): 107 to 749 s each on 16 vCPUs (AMD EPYC, AMD EPYC 9755, Intel Xeon).", "a search for resting places and paths, by the learned potential PET-MAD-S 1.6 (47 atoms): 753 s on 8 vCPUs (AMD EPYC).", "r²SCAN+rVV10 climbing elastic band in our DFT code, with a search for lower electronic states at its top, 3 runs (47 atoms): 980 to 2,264 s each on 16 vCPUs (Intel Xeon).", "single points in our DFT code, with searches for lower electronic states, by r²SCAN+rVV10, rev-vdW-DF2, RPBE, 4 runs (1 to 47 atoms): 397 to 1,852 s each on 16 vCPUs (AMD EPYC, AMD EPYC 9755).", "HSE06+rVV10 single point in our DFT code, started from r²SCAN+rVV10's, with searches for lower electronic states, 3 runs (1 to 47 atoms): 34 to 129 s each on one H100.", "single points in our DFT code, with searches for lower electronic states, by r²SCAN+rVV10 (46 atoms): 588 s on 16 vCPUs (Intel Xeon).", "HSE06+rVV10 single point in our DFT code, started from r²SCAN+rVV10's, with searches for lower electronic states (46 atoms): 36 s on one H200.", "r²SCAN+rVV10 relaxation of the solid metal in our DFT code (1 atoms): 24 s on 8 vCPUs (AMD EPYC 9755)."]}